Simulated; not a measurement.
{"material": "amorphous SiO₂/largely crystalline HfO₂ with an oxide layer of Eu, at 3.6×10¹⁴ cations/cm²", "family": "thinner and thicker dipole layers between amorphous silica and largely crystalline hafnia", "design": {"dopant": "Eu", "codopant": null, "share": 50, "cations": 4}, "added_cations_1e14_per_cm2": {"Eu": 3.63}, "method": "Learned potentials made this structure. NEP89 quenched the two films, and PET-MAD relaxed them, and then, with every mass set to 25 u, melted the middle of the stack at 5000 K, held it at 3200 K for 4.5 ps, cooled it to 1400 K in 9 ps and then to 100 K, and relaxed it. r²SCAN in VASP at 420 eV (PAW, Γ point, dipole correction) then relaxed it for up to 12 steps, towards 0.12 eV/Å. Atoms tagged 0 stayed where the potentials put them, and those tagged 2 moved as one body. A threshold shift is the vacuum step of a blank, which is the same stack with a layer of HfO₂, less this stack's. The learned potential is poor for open 4f shells, so it melted Y in place of Eu, and only the DFT relaxation tells the two apart. There Eu is trivalent, with its 4f electrons held in the core, so their levels are left out of the gap. Our DFT code has no PAW file of Eu, Gd or Yb with 4f in the core, so VASP calculated these cells. The undoped ones are our DFT code's. The blank's layer has as many cations as this one. What HSE06 adds to the blank is taken from a blank with eight. No cell was tested for whether bonds still join the silica to the hafnia.", "check_against_measurements": "At this dose the method failed its check. With La, Al and Y, mean shifts from the blank were 0.165 V off, where predicting no shift gives 0.166, though the three came out in the measured order. From the stack with no layer, which wasn't the check's zero, they were 0.05 V off. The measured values were interpolated or scaled from other doses, and the other elements and quantities are unchecked at this one. No measured shift was compared for Eu.", "limits": "There is no silicon channel, gate metal or fixed charge, and the layer was put at the interface by hand. The potentials have no explicit long-range electrostatics. PET-MAD's energies favour large dipoles more than r²SCAN's do, so it probably exaggerates differences between layers. The slab's free faces can set its gap. The melt's height is fixed by an assumed volume for each oxide, which the added thickness mostly repeats.", "note": "This is one small glass. Its step scatters from glass to glass by 0.6 to 1.2 V, depending on the layer, so only the mean of many is a prediction. A state's shares are of its weight inside VASP's PAW spheres, and another division would give other shares.", "zero_of_the_shifts": "The blank only adds HfO₂ to HfO₂, which should shift nothing, yet its vacuum step lies 0.21 ± 0.05 V from that of the stack with no layer, for an unknown cause. So the zero of these shifts is unsure by about that much, and those from the blank were mostly more negative than the measured ones.", "threshold_shift_of_all_cells_V": {"mean": -0.26, "standard_error": 0.078, "cells": 127, "mean_from_the_stack_with_no_layer": -0.049}, "r2SCAN": {"vacuum_step_hafnia_less_silica_eV": -1.69, "slab_gap_eV": 3.696, "highest_filled_state_shares": {"O": 0.93, "Si": 0.0, "Hf": 0.01, "Eu": 0.06}, "lowest_empty_state_shares": {"O": 0.14, "Si": 0.0, "Hf": 0.86, "Eu": 0.0}, "threshold_shift_V": 0.18, "largest_force_left_eV_per_angstrom": 0.106, "dopants": {"Eu": {"effective_coordination_number": 5.25, "oxygen_bond_angstrom": 2.303, "share_of_its_oxygens_on_Si": 0.41, "share_of_its_oxygens_on_Hf": 0.59}}, "Si_O_Si_bridges": 45, "oxygens_on_one_Si": 6, "O_O_bonds": 0}, "structure_from_the_learned_potentials": {"cell_angstrom": [10.5, 10.5, 28.0], "elements": "O O O O O O Si O Si Si Si O O O O O Si Si Si O O O O O O Si Si Si O O O Si O O O O Si O O O O Si O O O O Si Si O O Si Si O O Si O O O O O Si Si Si Si O O O Si O O O Si O O Hf O O Hf O Hf O O O Hf O Hf O O O O Hf O Hf Hf Hf Hf O O O O O O Hf O O O Hf O Hf O O O O Hf O O Hf Hf O O O Hf O O Hf O Hf O O O Hf Hf O O O Hf Hf O O O O Hf O O Eu O O O O Eu O Eu O Eu", "tags": "1011100110110100010100100110001000010111100100001000111100111110010101012111221222212211122121112112112221111211222212122112211221112212211122211111111111", "positions_angstrom": [[8.137, 2.626, 9.986], [5.072, 6.774, 6.458], [5.157, 6.559, 10.062], [8.708, 4.807, 11.938], [2.225, 8.482, 11.236], [7.881, 7.636, 6.121], [1.552, 8.604, 6.464], [6.015, 8.952, 10.729], [4.284, 5.234, 9.755], [4.148, 9.952, 6.296], [6.614, 10.446, 11.007], [3.132, 5.058, 10.904], [2.979, 3.093, 6.365], [1.747, 3.386, 12.672], [3.766, 5.393, 8.188], [9.77, 1.144, 8.553], [4.413, 2.364, 6.597], [8.494, 0.956, 13.301], [8.202, 1.289, 8.957], [5.213, 3.879, 10.015], [1.189, 4.68, 7.947], [5.832, 3.13, 6.289], [1.386, 0.177, 12.218], [2.469, 7.542, 7.328], [9.342, 5.638, 5.4], [0.849, 8.099, 10.455], [0.823, 10.397, 13.729], [9.357, 4.074, 5.847], [6.7, 7.83, 8.313], [0.802, 9.751, 7.327], [1.208, 6.807, 9.53], [0.252, 5.694, 8.808], [4.373, 0.968, 5.749], [9.897, 6.681, 7.808], [2.63, 5.498, 5.865], [7.702, 6.859, 10.554], [3.447, 0.871, 8.75], [9.159, 2.146, 12.354], [0.444, 9.548, 9.748], [6.787, 3.235, 12.155], [10.113, 7.346, 11.358], [7.42, 2.819, 6.569], [1.883, 1.278, 8.567], [4.336, 3.228, 12.421], [0.444, 3.66, 5.759], [4.423, 2.023, 8.185], [1.805, 4.212, 6.49], [0.62, 0.262, 8.566], [7.756, 1.648, 14.523], [3.784, 10.035, 7.889], [9.432, 7.019, 6.268], [6.34, 7.835, 6.735], [5.661, 1.296, 10.874], [9.719, 5.119, 9.848], [6.399, 7.585, 9.904], [3.087, 5.253, 13.703], [8.34, 2.939, 5.161], [7.462, 1.465, 7.502], [1.468, 8.996, 14.314], [3.347, 0.336, 10.285], [5.449, 2.865, 11.275], [9.066, 6.107, 10.986], [3.006, 4.31, 12.365], [3.541, 6.37, 6.913], [8.438, 3.956, 7.245], [7.624, 0.028, 9.723], [2.795, 9.296, 5.591], [8.326, 3.245, 11.516], [5.598, 9.187, 6.171], [7.433, 0.07, 12.391], [0.24, 7.899, 5.724], [2.765, 10.018, 11.59], [7.755, 3.136, 20.821], [3.588, 6.419, 17.1], [2.298, 6.646, 18.679], [4.082, 8.276, 15.365], [7.754, 10.137, 20.822], [3.916, 1.382, 21.318], [1.13, 1.421, 19.005], [1.251, 6.631, 22.413], [7.798, 1.384, 22.778], [10.283, 6.633, 21.02], [10.282, 3.133, 21.022], [7.605, 3.124, 18.614], [2.546, 4.882, 22.79], [1.251, 3.131, 22.414], [0.891, 10.131, 17.204], [3.717, 3.225, 17.219], [8.964, 1.403, 19.131], [7.798, 4.883, 22.777], [6.505, 3.13, 22.408], [8.65, 8.383, 19.116], [9.168, 4.882, 21.306], [2.342, 3.182, 18.688], [5.026, 4.891, 17.293], [7.612, 10.272, 18.695], [0.105, 1.381, 22.834], [1.137, 4.938, 18.597], [1.513, 1.063, 14.68], [5.359, 1.38, 22.839], [6.3, 2.937, 16.999], [8.953, 10.18, 17.216], [1.251, 10.13, 22.414], [0.104, 4.882, 22.836], [2.505, 6.635, 20.832], [6.466, 4.808, 18.764], [10.299, 4.82, 17.102], [8.955, 4.815, 19.162], [4.954, 1.388, 17.454], [10.281, 10.131, 21.023], [9.707, 10.471, 13.765], [3.565, 10.247, 17.159], [5.029, 10.131, 21.026], [6.505, 6.63, 22.407], [2.546, 1.385, 22.791], [5.358, 8.38, 22.839], [4.714, 8.353, 17.223], [9.168, 1.382, 21.306], [3.66, 1.407, 19.14], [2.503, 3.136, 20.831], [7.756, 6.635, 20.821], [7.748, 6.448, 18.707], [1.019, 8.412, 19.137], [2.546, 8.384, 22.788], [3.918, 8.381, 21.317], [6.163, 7.04, 17.639], [10.226, 8.46, 17.608], [5.358, 4.881, 22.839], [7.797, 8.383, 22.776], [0.747, 5.047, 15.394], [2.264, 10.172, 18.725], [10.274, 1.369, 17.512], [0.104, 8.38, 22.836], [5.029, 3.131, 21.026], [3.642, 8.366, 19.047], [6.505, 10.13, 22.408], [9.169, 8.381, 21.306], [1.174, 7.199, 16.941], [6.437, 1.43, 18.96], [5.523, 4.906, 15.458], [5.03, 6.63, 21.025], [3.916, 4.881, 21.318], [2.503, 10.137, 20.832], [3.603, 4.91, 19.214], [1.911, 3.278, 14.812], [9.141, 6.592, 17.219], [1.064, 2.909, 16.968], [3.913, 10.037, 12.691], [4.69, 1.505, 15.38], [2.304, 6.933, 14.99], [9.064, 3.146, 17.138], [6.098, 2.998, 14.651], [6.057, 9.902, 17.487], [3.487, 10.285, 14.748]]}, "structure_after_r2SCAN": {"cell_angstrom": [10.5, 10.5, 28.0], "elements": "O O O O O O Si O Si Si Si O O O O O Si Si Si O O O O O O Si Si Si O O O Si O O O O Si O O O O Si O O O O Si Si O O Si Si O O Si O O O O O Si Si Si Si O O O Si O O O Si O O Hf O O Hf O Hf O O O Hf O Hf O O O O Hf O Hf Hf Hf Hf O O O O O O Hf O O O Hf O Hf O O O O Hf O O Hf Hf O O O Hf O O Hf O Hf O O O Hf Hf O O O Hf Hf O O O O Hf O O Eu O O O O Eu O Eu O Eu", "tags": "1011100110110100010100100110001000010111100100001000111100111110010101012111221222212211122121112112112221111211222212122112211221112212211122211111111111", "positions_angstrom": [[8.133, 2.657, 9.933], [5.072, 6.774, 6.458], [5.128, 6.583, 10.058], [8.731, 4.801, 11.937], [2.2, 8.469, 11.228], [7.881, 7.636, 6.121], [1.552, 8.604, 6.464], [6.019, 8.952, 10.7], [4.296, 5.241, 9.727], [4.148, 9.952, 6.296], [6.587, 10.446, 10.992], [3.112, 5.017, 10.822], [2.979, 3.093, 6.365], [1.749, 3.331, 12.592], [3.766, 5.393, 8.188], [9.77, 1.144, 8.553], [4.413, 2.364, 6.597], [8.464, 0.973, 13.254], [8.202, 1.289, 8.957], [5.257, 3.91, 9.951], [1.189, 4.68, 7.947], [5.832, 3.13, 6.289], [1.552, 0.221, 12.284], [2.469, 7.542, 7.328], [9.342, 5.638, 5.4], [0.825, 8.098, 10.438], [0.775, 10.432, 13.701], [9.357, 4.074, 5.847], [6.7, 7.83, 8.313], [0.802, 9.751, 7.327], [1.204, 6.809, 9.525], [0.252, 5.694, 8.808], [4.373, 0.968, 5.749], [9.897, 6.681, 7.808], [2.63, 5.498, 5.865], [7.674, 6.831, 10.552], [3.447, 0.871, 8.75], [9.144, 2.127, 12.278], [0.439, 9.561, 9.755], [6.795, 3.254, 12.079], [10.086, 7.354, 11.331], [7.42, 2.819, 6.569], [1.883, 1.278, 8.567], [4.344, 3.214, 12.328], [0.444, 3.66, 5.759], [4.423, 2.023, 8.185], [1.805, 4.212, 6.49], [0.62, 0.262, 8.566], [7.806, 1.703, 14.503], [3.784, 10.035, 7.889], [9.432, 7.019, 6.268], [6.34, 7.835, 6.735], [5.659, 1.308, 10.8], [9.703, 5.121, 9.834], [6.389, 7.58, 9.896], [3.102, 5.223, 13.586], [8.34, 2.939, 5.161], [7.462, 1.465, 7.502], [1.399, 9.026, 14.269], [3.356, 0.32, 10.265], [5.466, 2.875, 11.189], [9.049, 6.105, 10.976], [2.99, 4.265, 12.271], [3.541, 6.37, 6.913], [8.438, 3.956, 7.245], [7.654, 0.036, 9.753], [2.795, 9.296, 5.591], [8.341, 3.257, 11.461], [5.598, 9.187, 6.171], [7.357, 0.1, 12.398], [0.24, 7.899, 5.724], [2.828, 9.969, 11.55], [7.689, 3.211, 20.606], [3.549, 6.512, 16.944], [2.234, 6.727, 18.496], [4.1, 8.352, 15.218], [7.688, 10.212, 20.607], [3.85, 1.457, 21.103], [1.086, 1.476, 18.803], [1.185, 6.706, 22.198], [7.732, 1.459, 22.563], [10.217, 6.708, 20.804], [10.216, 3.208, 20.806], [7.551, 3.199, 18.435], [2.48, 4.957, 22.574], [1.185, 3.206, 22.199], [0.827, 10.182, 17.051], [3.59, 3.348, 16.98], [8.913, 1.464, 18.926], [7.732, 4.958, 22.562], [6.439, 3.205, 22.193], [8.607, 8.46, 18.916], [9.102, 4.957, 21.091], [2.272, 3.263, 18.499], [4.974, 4.969, 17.164], [7.57, 10.342, 18.488], [0.039, 1.456, 22.619], [1.092, 5.023, 18.425], [1.344, 1.112, 14.701], [5.293, 1.456, 22.624], [6.178, 3.039, 16.894], [8.894, 10.245, 17.017], [1.185, 10.205, 22.199], [0.038, 4.958, 22.62], [2.439, 6.71, 20.617], [6.442, 4.897, 18.588], [10.234, 4.876, 16.955], [8.912, 4.889, 18.966], [4.909, 1.441, 17.304], [10.215, 10.206, 20.808], [9.668, 10.436, 13.608], [3.513, 10.315, 16.997], [4.963, 10.206, 20.811], [6.439, 6.705, 22.192], [2.48, 1.46, 22.576], [5.292, 8.455, 22.624], [4.675, 8.43, 17.069], [9.102, 1.457, 21.091], [3.613, 1.514, 18.937], [2.437, 3.211, 20.616], [7.69, 6.71, 20.606], [7.707, 6.528, 18.512], [0.958, 8.48, 18.96], [2.48, 8.459, 22.573], [3.852, 8.456, 21.102], [6.112, 7.146, 17.519], [10.179, 8.522, 17.426], [5.292, 4.956, 22.624], [7.731, 8.458, 22.561], [0.742, 5.095, 15.289], [2.196, 10.236, 18.537], [10.221, 1.423, 17.316], [0.038, 8.455, 22.621], [4.963, 3.206, 20.811], [3.584, 8.444, 18.872], [6.439, 10.205, 22.193], [9.103, 8.456, 21.091], [1.121, 7.257, 16.803], [6.402, 1.489, 18.769], [5.551, 5.059, 15.362], [4.964, 6.705, 20.81], [3.85, 4.956, 21.103], [2.437, 10.212, 20.617], [3.558, 4.975, 19.019], [2.005, 3.307, 14.803], [9.094, 6.658, 17.036], [0.954, 3.003, 16.866], [4.062, 9.896, 12.551], [4.629, 1.63, 15.237], [2.298, 6.959, 14.843], [8.979, 3.22, 16.96], [6.101, 3.125, 14.505], [5.996, 9.998, 17.303], [3.47, 10.358, 14.57]]}, "run_times": ["melt and quench of 2 cells with the learned potential PET-MAD, 64 runs (154 atoms): 1,886 to 5,614 s each on 4 vCPUs (AMD EPYC, Intel Xeon).", "r²SCAN relaxation in VASP, 127 runs (154 atoms): 874 to 3,984 s each on 16 vCPUs (AMD EPYC, Intel Xeon).", "HSE06 single point in VASP, 4 runs (154 atoms): 1,485 to 1,872 s each on 16 vCPUs (AMD EPYC, Intel Xeon)."]}